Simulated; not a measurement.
{"formula": "Na2LiAcBr6", "space_group": "R3", "property": "effective masses", "method": {"name": "r²SCAN+rVV10 without spin–orbit coupling or phonons, as the bare bands' conductivity masses, averaged over each edge's carriers at 300 K", "program": "The DFT code and BoltzTraP2 26.3.1"}, "notes": ["A carrier's mass is the harmonic mean over directions.", "The distance to the next band is the least at one k-point, among the states within 0.1 eV of the edge.", "Spin–orbit coupling on its heavy atoms can change the masses markedly.", "The remaining notes are on the crystal's structure and ground state.", "The gap of a halide in r²SCAN+rVV10 is typically 25 to 35% too narrow, by our tests.", "With spin–orbit coupling a gap in r²SCAN+rVV10 is usually too narrow, so it needn't be nearer the real one than the gap without."], "caution": "Some of these results are doubtful; see the notes after them.", "structure": {"cell": {"a": 7.334, "c": 19.851}, "sites": [["Na", "3a", 0, 0, 0], ["Na", "3a", 0, 0, 0.4973], ["Li", "3a", 0, 0, 0.6965], ["Ac", "3a", 0, 0, 0.196], ["Br", "9b", 0.0224, 0.6835, 0.7633], ["Br", "9b", 0.0343, 0.3748, 0.2691]], "relaxed_in": "r²SCAN+rVV10", "starting_structure": "a calculated one from the Alexandria database"}, "values": {"electron_mass_mₑ": 0.49, "electron_masses_by_direction_mₑ": {"in the ab plane": 0.46, "along c": 0.56}, "electron_density_of_states_mass_mₑ": 0.46, "effective_density_of_conduction_states_at_300_K_per_cm3": 7.8e+18, "conduction_bottom_at": "Γ", "distance_to_the_next_conduction_band_eV": 0.45, "hole_mass_mₑ": 6.4, "hole_masses_by_direction_mₑ": {"in the ab plane": 8.5, "along c": 4.2}, "hole_density_of_states_mass_mₑ": 9.3, "effective_density_of_valence_states_at_300_K_per_cm3": 7.1e+20, "valence_top_at": "Γ", "distance_to_the_next_valence_band_eV": 0.01}, "ground_state": {"method": "r²SCAN+rVV10", "program": "dft", "energy_above_hull_meV_per_atom": 83, "magnetic_order": "none"}, "notes_on_the_results": {"on_the_method": {"known_error": "We have no test on bands as narrow as its holes', whose masses depend strongly on the functional, and whose real carriers often hop as small polarons, while in our tests the electrons' masses of 12 semiconductors were 8% off HSE06's."}}, "run_times": {"this_property": ["r²SCAN+rVV10 single point with band energies, 2 runs (10 atoms, 3×3×3 k-mesh): 23 s (bands at 3 k-points) and 83 s (bands at 40 k-points) on 4 vCPUs (Intel Xeon).", "r²SCAN+rVV10 single point with band energies, 4 runs (10 atoms, 3×3×3 k-mesh): from 30 s (bands at 93 k-points) to 65 s (bands at 320 k-points) on 16 vCPUs (Intel Xeon), summing to 3.5 min.", "BoltzTraP2, band interpolation and Boltzmann transport (10 atoms, 10 bands, 376 irreducible k-points): 24 s on 4 vCPUs (AMD EPYC).", "Together these used 64 vCPU-minutes."]}}